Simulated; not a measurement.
{"formula": "Ta2Pt9Al", "space_group": "P4/mmm", "property": "Bader charges", "method": {"name": "r²SCAN, with Bader's analysis of the density", "program": "our DFT code", "known_error": "In our tests on over 100 crystals, our DFT code's and VASP's mean charges of an element differed by 0.01 e in the median, and by about 0.3 e at most, in perchlorates, where our DFT code's match a calculation with all the electrons."}, "notes": ["Sites are numbered by element in the order of the structure's list, and are given only where an element's atoms differ by 0.05 e or more.", "A Bader charge is not an oxidation state: in a salt it's usually smaller, and in an alloy it also counts how the atoms share the space.", "Our own script averages the atoms' charges, and gives any maximum of the density on a bond between two like atoms of a non-metal or metalloid to those atoms.", "Electrons between the atoms, as in an electride, count as an atom's unless the density has a maximum there.", "The values leave out spin–orbit coupling."], "values": {"mean_charges_e": {"Ta": 1.85, "Pt": -0.64, "Al": 2.03}, "charges_of_unlike_sites_e": {"Pt1": -0.8, "Pt2": -0.57, "Pt3": -0.58, "Pt4": -0.65}, "mean_basin_volumes_Å3": {"Ta": 11.7, "Pt": 17.2, "Al": 6.0}}, "structure": {"cell": {"a": 3.946, "c": 11.853}, "sites": [["Ta", "2g", 0, 0, 0.327], ["Pt", "1c", 0.5, 0.5, 0], ["Pt", "2e", 0, 0.5, 0.5], ["Pt", "2h", 0.5, 0.5, 0.3341], ["Pt", "4i", 0, 0.5, 0.1675], ["Al", "1a", 0, 0, 0]], "relaxed_in": "r²SCAN", "starting_structure": "a calculated one from the Alexandria database"}, "ground_state": {"method": "r²SCAN", "program": "our DFT code", "energy_above_hull_meV_per_atom": 57, "magnetic_order": "none"}, "run_times": {"this_property": ["Our DFT code, r²SCAN single point with Bader charges (12 atoms, 486 k-points): 75 s on 4 vCPUs (Intel Xeon)."]}}